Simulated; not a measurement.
{"formula": "MnSiO3", "space_group": "Pbcn", "property": "surface energy and band edges", "of": {"face": "(0 0 1)", "termination": "O, with SiO at 0.11 Å beneath it as cut"}, "method": {"name": "r²SCAN+U (U = 1.7 eV on Mn) on a slab, with HSE06 for the band edges that are marked so", "program": "dft", "known_error": "Magnets with a gap are untested, and on ten faces of other crystals ionisation energies were on average 0.8 eV too low in r²SCAN and 0.4 eV off in HSE06, and up to 1.7 and 1.1 too low. No slab in those tests had a U."}, "notes": ["The cut parts groups that share a corner in the crystal, and leaves the bridging O on only one of them. Such a face may bond again in a way that wasn't found, and lie much lower.", "The slab was started in the crystal's magnetic order, and no other was tried at the face.", "The band edges are the crystal's own, and leave out the face's states in the gap.", "The moments are sizes, for each element's outermost atoms, however deep those lie. Each is within a sphere whose radius is about 0.4 of its atom's shortest bond, so a change in that bond at the face changes the value by that alone.", "The cut breaks 9.3 Mn–O (2.08 to 2.16 Å) and 4.6 Si–O (1.66 Å) bonds per nm², for the two new faces together.", "With a U, the d or f electrons at a face may have several states, and no other was sought.", "The slab is bare and stoichiometric. A learned potential (PET-OMat) chose its cut and starting positions, from which r²SCAN+U relaxed it, with its middle held. A reconstruction may have been missed.", "The remaining notes are on the crystal's structure and ground state.", "In our tests on oxides of divalent Mn or Ni, the gap in r²SCAN with a U was mostly too narrow, by up to 1.8 eV.", "r²SCAN+U can choose the wrong magnetic order, or give one to a crystal that really has none."], "caution": "Some of these results are doubtful; see the notes after them.", "structure": {"cell": {"a": 9.442, "b": 9.155, "c": 5.395}, "sites": [["Mn", "4c", 0, 0.1007, 0.25], ["Mn", "4c", 0, 0.7361, 0.25], ["Si", "8d", 0.2057, 0.4127, 0.0856], ["O", "8d", 0.123, 0.0914, 0.587], ["O", "8d", 0.1271, 0.258, 0.0656], ["O", "8d", 0.1504, 0.4969, 0.8308]], "relaxed_in": "r²SCAN+U (U = 1.7 eV on Mn)", "starting_structure": "a calculated one from the Alexandria database", "slab": {"atoms": 120, "thickness_A": 16.2, "surface_cell": {"a": 9.16, "b": 9.44, "gamma": 90.0}}}, "values": {"surface_energy_J_per_m2": 0.85, "ionisation_energy_eV": 6.31, "electron_affinity_eV": 3.14, "ionisation_energy_hse06_eV": 6.99, "electron_affinity_hse06_eV": 2.8, "gap_at_face_eV": 2.78, "filled_surface_states_above_valence_top_eV": 0.39, "tensile_surface_stress_averaged_over_directions_N_per_m": 0.7, "outer_atoms_move_out_from_slab_middle_A": {"O": -0.16}, "moment_within_spheres_of_topmost_atoms_μB": {"Mn": 3.98}, "their_moment_within_spheres_in_the_crystal_μB": {"Mn": 4.2}}, "ground_state": {"method": "r²SCAN+U", "program": "dft", "energy_above_hull_meV_per_atom": 6, "magnetic_order": "antiferromagnetic"}, "notes_on_the_results": {"notes": ["Relaxing forms new Si–O bonds of 1.77 Å in place of severed ones.", "It moves Si atoms by up to 1.4 Å, so the values are of a face that has rearranged, and may no longer end as it was cut.", "The surface stress isn't converged with thickness: a thinner slab gives 1.0 N/m.", "The remaining notes are on the crystal's structure and ground state.", "The crystal lies 6 meV per atom above another structure of this formula, a measured one (COD 1544673) in space group P-1."]}, "run_times": {"this_property": ["The learned potential PET-OMat, first guess at the structure, which DFT may not use (40 atoms): 17 s on 4 vCPUs (AMD EPYC).", "The learned potential PET-OMat, screening and relaxations of candidate slabs, 4 runs: from 96 s (at most 96 atoms, 1 face) to 17 min (at most 200 atoms, 9 faces) on 16 vCPUs, summing to 30 min.", "r²SCAN+U relaxation in a fixed cell, 6 runs (spin-polarised, cell with vacuum): from 73 s (80 atoms, 6 k-points, 7 steps) to 5.2 min (120 atoms, 6 k-points, 5 steps) on 16 vCPUs, summing to 18 min.", "r²SCAN+U single point, 12 runs (spin-polarised): from 18 s (40 atoms, 36 k-points) to 1.8 min (120 atoms, 9 k-points, cell with vacuum) on 16 vCPUs, summing to 11 min.", "r²SCAN+U single point with band energies, 3 runs (120 atoms, spin-polarised, cell with vacuum): from 5.1 min (9 k-points, bands at 12 k-points) to 7.2 min (12 k-points, bands at 22 k-points) on 16 vCPUs (Intel Xeon), summing to 18 min.", "r²SCAN+U single point with band energies, 2 runs (40 atoms, bands at 1 k-point, spin-polarised): 31 s (12 k-points) and 31 s (16 k-points) on 4 vCPUs (AMD EPYC).", "HSE06 single point with band energies (40 atoms, 12 k-points, bands at 2 k-points, spin-polarised): 2.4 min on 16 vCPUs (Intel Xeon).", "HSE06 single point, 3 runs (80 atoms, spin-polarised, cell with vacuum): from 3.2 min (3 k-points) to 6.0 min (4 k-points) on 16 vCPUs, summing to 15 min.", "Together these used 25 vCPU-hours.", "These runs were for 3 cuts of its faces together."]}}